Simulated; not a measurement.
{"formula": "Co(H2SeO3)2Cl2·2H2O", "space_group": "P2_1/c", "property": "refractive index and optical absorption", "method": {"name": "r²SCAN+U+rVV10 by independent particles, moved to HSE06's gap, without excitons, local fields, phonons or spin–orbit coupling", "program": "dft", "known_error": "We have no test on magnets, and in our tests on 54 other crystals with direct gaps over 1.2 eV, it missed the refractive index measured below the gap by 3% on average."}, "notes": ["In a magnet one shift for all transitions is crude, and those within an ion's own shell, which colour many such crystals, are missing.", "The onsets share the error of HSE06's gap. In our tests on 44 magnetic insulators of 3d metals, HSE06 missed the measured gap, mostly an edge of absorption, by 0.7 eV on average, and was usually too wide.", "The remaining notes are on the crystal's structure and ground state.", "In our tests on oxides, the gap in r²SCAN with a U missed measured ones by 0.5 eV on average, and was about as often too wide as too narrow.", "r²SCAN+U+rVV10 can choose the wrong magnetic order, or give one to a crystal that really has none."], "caution": "Some of these results are doubtful; see the notes after them.", "structure": {"cell": {"a": 5.088, "b": 14.396, "c": 6.338, "beta": 93.11}, "sites": [["Co", "2a", 0, 0, 0], ["H", "4e", 0.0888, 0.1915, 0.1973], ["H", "4e", 0.2406, 0.5631, 0.1602], ["H", "4e", 0.2797, 0.7375, 0.6815], ["H", "4e", 0.4272, 0.5856, 0.3593], ["Se", "4e", 0.3039, 0.1722, 0.7755], ["Cl", "4e", 0.2338, 0.5554, 0.8184], ["O", "4e", 0.0574, 0.2407, 0.3017], ["O", "4e", 0.2465, 0.1177, 0.0017], ["O", "4e", 0.2442, 0.5741, 0.3124], ["O", "4e", 0.4536, 0.749, 0.6242]], "relaxed_in": "r²SCAN+U+rVV10 (U = 2.3 eV on Co)", "starting_structure": "a calculated one from the Materials Project"}, "values": {"refractive_index_at_long_wavelengths": 1.77, "electronic_permittivity": 3.14, "refractive_index_at_589_nm": 1.8, "refractive_index_at_589_nm_by_polarisation": {"perpendicular to the ab plane": 1.75, "along b": 1.79, "along a": 1.87}, "birefringence_at_long_wavelengths": 0.105, "birefringence_at_589_nm": 0.121, "abbe_number": 36, "onset_of_direct_absorption_at_1_per_μm_eV": 5.26, "onset_above_band_gap_eV": 0.59, "onset_of_direct_absorption_at_10_per_μm_eV": 5.34, "direct_absorption_at_589_nm_per_μm": 0, "efficiency_of_an_ideal_solar_cell_0.5_μm_thick_by_direct_absorption_percent": 0.0}, "ground_state": {"method": "r²SCAN+U+rVV10", "program": "dft", "energy_above_hull_meV_per_atom": 0, "magnetic_order": "antiferromagnetic"}, "notes_on_the_results": {"notes": ["Every transition is moved up by 1.02 eV, which makes the least direct gap 4.70 eV, as in HSE06. The band gap in HSE06 is 4.67 eV, and without phonons nothing is absorbed between the two.", "The transition across r²SCAN+U+rVV10's least direct gap is forbidden or nearly so: its Kane energy 2|p|²/m is under 0.01 eV. The first transition at that point whose mean Kane energy is 1 eV or more lies 1.17 eV higher.", "Direct absorption that is under 1 per μm, but can still matter in a thick piece, begins at the least direct gap of 4.70 eV.", "Some polarisation reaches 1 per μm at 4.75 eV, but from 4.95 to 5.25 eV none does, and only at 5.34 eV do they all. The first polarisation lies at 23° from a and the last nearly perpendicular to the ab plane, 74° apart. In between, the strongest absorption falls back to 0.00 per μm, at 5.11 eV.", "Up to 12 eV, the mean ε₂, smoothed by 0.1 eV, has peaks of 3.1 at 6.6 eV, 2.7 at 7.6 eV and 2.2 at 10.0 eV.", "A weaker band lies below the main absorption, and the onset at 1 per μm may be either's."]}, "run_times": {"this_property": ["HSE06 single point with band energies (84 atoms, 6 k-points, bands at 7 k-points, spin-polarised): 5.1 min on 32 vCPUs (Intel Xeon).", "r²SCAN+U+rVV10 single point with independent-particle optics (84 atoms, 48 k-points, 24-point k-mesh for the optics, 473 bands, k·p interpolation between the k-points, spin-polarised): 4.2 min on 16 vCPUs (AMD EPYC).", "r²SCAN+U+rVV10 single point with independent-particle optics (84 atoms, 48 k-points, 1 k-point for the optics, 151 empty bands, spin-polarised): 21 min on 16 vCPUs (Intel Xeon).", "Together these used 9.3 vCPU-hours."]}}